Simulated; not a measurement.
{"material": "amorphous La₅₆Si₂₄Al₂₀ oxide", "family": "silicate, aluminate and oxynitride glasses", "design": {"Al": 20, "Mg": 0, "Sr": 0, "La": 56, "Y": 0, "Sc": 0, "Ta": 0, "Ti": 0, "nitrogen": 0}, "nominal_atomic_percent": {"La": 21.37, "Si": 9.16, "Al": 7.63, "O": 61.83}, "method": "A learned potential (a NEP fitted to r²SCAN) cooled 16 melts of about 400 atoms from 3440 K at 7 K/ps in LAMMPS. Anions were kept from pairing in the melts, and any percentage of N in the name is of the anions. The densities and neighbours are the potential's, at 300 K, over the 16 that stayed amorphous. The mean coordination counts the anions around a cation, which lie within 2.4 Å of Al, 3.2 Å of La and 2.1 Å of Si. The neighbours are counted in the same way. The rest are means over small cells, which the potential quenched faster. r²SCAN in the DFT code relaxed the atoms without spin, in a cell whose volume the potential had set, and HSE06 was run on the result. A gap lies between a cell's highest filled and lowest empty levels at Γ, so tail and defect states count. The formation energy is from the elements' crystals and O₂ and N₂ molecules, with no correction. The quench is many orders of magnitude faster than any real melt's, and the glass has no hydrogen or pores, so a deposited film may be denser or lighter. This composition may crystallise or unmix when it is really melted.", "check_against_measurements": {"summary": "This method's density was compared with 56 measurements on bulk silicate, aluminate and oxynitride glasses, of which 23 were new after the potential's last refit. It was 4% low on average and 11% low at worst, in the only glass with Ta, and a change between two glasses was off by 3.7% (root mean square). Only one glass had Ti, and every one with nitrogen also had Mg, Sr, Sc, Y or La. The number density is the same quantity over the known mean mass, so it has the same errors. No deposited film was compared, and nor was any gap, formation energy or coordination number.", "properties": {"density": {"bar": "met", "least_change_taken_as_resolved": "8%"}, "number density": {"bar": "met", "least_change_taken_as_resolved": "8%"}}}, "density_g_per_cm3": {"mean": 4.894, "standard_error": 0.009}, "atoms_per_nm3": {"mean": 66.665, "standard_error": 0.119}, "mean_coordination": {"mean": 5.788, "standard_error": 0.016}, "formation_energy_ev_per_atom": {"mean": -3.425, "standard_error": 0.009}, "r2scan_gap_ev": {"mean": 4.357, "standard_error": 0.058}, "hse06_gap_ev": {"mean": 5.447, "standard_error": 0.052}, "each_glass_density_g_per_cm3": [4.865, 4.869, 4.816, 4.91, 4.945, 4.91, 4.876, 4.85, 4.876, 4.906, 4.954, 4.883, 4.929, 4.938, 4.886, 4.895], "neighbours": {"Al": {"O": {"number": 4.088, "distance_angstrom": 1.779}}, "La": {"O": {"number": 7.162, "distance_angstrom": 2.566}}, "Si": {"O": {"number": 4.0, "distance_angstrom": 1.637}}}, "small_cells": {"asked": 6, "relaxed": 6, "with_hse06": 6, "whose_relaxation_ended_early": 0, "with_crystalline_order": 0}, "run_times": ["a learned potential's quench at 7 K/ps in LAMMPS, 4 melts to a run, 4 runs (398 to 401 atoms): 2,272 to 3,198 s each on 4 vCPUs (AMD EPYC).", "a learned potential's quench of 6 small cells in LAMMPS (81 atoms): 152 s on 4 vCPUs (AMD EPYC).", "r²SCAN relaxation, 6 runs (76 to 84 atoms): 49 to 110 s each on 16 vCPUs (AMD EPYC, Intel Xeon).", "r²SCAN single point, 6 runs (76 to 84 atoms): 10 to 46 s each on 16 vCPUs (Intel Xeon).", "HSE06 single point, 6 runs (76 to 84 atoms): 23 to 57 s each on 16 vCPUs (Intel Xeon)."]}